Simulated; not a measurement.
{"series": "Capture at the levels of Li_Al–H_i in wurtzite AlN", "what_changes": "the charge", "about": "These values are gathered from the members' own records, and the series may have further members that aren't given here. A pair of members is compared in the methods that have both. The methods disagree on it if two put it in opposite orders, each by more than any stated margin, and it's otherwise too close to tell if one is within that margin. Signs are counted likewise. A percentage is null where the mean size is within the margin. Agreement between methods doesn't show that they're right.", "quantities": [{"quantity": "the level above the valence band, in eV", "methods_and_checks": ["DFT, in supercells of 120 to 224 sites, with the screened hybrid HSE06, r²SCAN with 1/ε∞ of exact exchange (DD-r²SCAN), the middle-range hybrid HISS and plain r²SCAN. Each has its own band edges and its own curves, along the line between the two charges' minima. A small v is a vacancy. HSE06's levels passed their lab check, missing 55 measured ones, mostly in Si, Ge and GaN, by 0.13 eV on average (10% of the gap), while HISS's and r²SCAN's failed it. HSE06's differences within a host missed by 0.14 eV, nearly their own mean size, its only three in oxides were about 0.4 eV too shallow, and no gate oxide or silicon nitride was checked."], "members": [{"member": "(+1/0)", "note": "Its own record has further notes.", "HSE06": 0.53, "DD-r²SCAN": 1.07, "HISS": 0.99, "r²SCAN": 0.09}, {"member": "(0/-1)", "note": "Its own record has further notes.", "HSE06": 1.07, "DD-r²SCAN": 1.62, "HISS": 1.55, "r²SCAN": 0.62}, {"member": "(-2/-3)", "note": "-2 is never the stable charge. Its own record has further notes.", "HSE06": 3.46, "DD-r²SCAN": 3.96, "HISS": 3.86, "r²SCAN": 2.95}], "agreement": {"margin": 0.03, "all methods": {"on_each_member's_sign": {"disagree": 0}, "on_each_pair's_order": {"disagree": 0}}, "DD-r²SCAN against HSE06": {"on_each_member's_sign": {"disagree": 0}, "on_each_pair's_order": {"disagree": 0}, "mean_difference": 0.53, "mean_absolute_difference_as_percent_of_the_mean_size": 31.4, "mean_absolute_difference_in_changes_between_members_as_percent_of_their_mean_size": 1.7}, "HISS against HSE06": {"on_each_member's_sign": {"disagree": 0}, "on_each_pair's_order": {"disagree": 0}, "mean_difference": 0.447, "mean_absolute_difference_as_percent_of_the_mean_size": 26.5, "mean_absolute_difference_in_changes_between_members_as_percent_of_their_mean_size": 2.7}, "r²SCAN against HSE06": {"on_each_member's_sign": {"disagree": 0}, "on_each_pair's_order": {"disagree": 0}, "mean_difference": -0.467, "mean_absolute_difference_as_percent_of_the_mean_size": 27.7}}}, {"quantity": "the mean of the two charges' relaxation energies, in eV", "methods_and_checks": ["DFT, in supercells of 120 to 224 sites, with the screened hybrid HSE06, r²SCAN with 1/ε∞ of exact exchange (DD-r²SCAN), the middle-range hybrid HISS and plain r²SCAN. Each has its own band edges and its own curves, along the line between the two charges' minima. A small v is a vacancy. These missed their lab check: 20 in HSE06, mostly in GaN, were too large by 0.17 eV on average (53% of their mean), as an offset and not a factor, though changes within a host were good to 28%."], "members": [{"member": "(+1/0)", "note": "Its own record has further notes. r²SCAN's rests on an extended curve.", "HSE06": 0.73, "DD-r²SCAN": 0.89, "HISS": 0.98, "r²SCAN": 0.47}, {"member": "(0/-1)", "note": "Its own record has further notes.", "HSE06": 0.79, "DD-r²SCAN": 0.9, "HISS": 0.98, "r²SCAN": 0.56}, {"member": "(-2/-3)", "note": "-2 is never the stable charge. Its own record has further notes.", "HSE06": 1.56, "DD-r²SCAN": 1.69, "HISS": 1.75, "r²SCAN": 1.46}], "agreement": {"margin": 0.03, "all methods": {"on_each_member's_sign": {"disagree": 0}, "on_each_pair's_order": {"disagree": 0}}, "DD-r²SCAN against HSE06": {"on_each_member's_sign": {"disagree": 0}, "on_each_pair's_order": {"disagree": 0}, "mean_difference": 0.133, "mean_absolute_difference_as_percent_of_the_mean_size": 13.0, "mean_absolute_difference_in_changes_between_members_as_percent_of_their_mean_size": 6.0}, "HISS against HSE06": {"on_each_member's_sign": {"disagree": 0}, "on_each_pair's_order": {"disagree": 0}, "mean_difference": 0.21, "mean_absolute_difference_as_percent_of_the_mean_size": 20.5, "mean_absolute_difference_in_changes_between_members_as_percent_of_their_mean_size": 7.2}, "r²SCAN against HSE06": {"on_each_member's_sign": {"disagree": 0}, "on_each_pair's_order": {"disagree": 0}, "mean_difference": -0.197, "mean_absolute_difference_as_percent_of_the_mean_size": 19.2, "mean_absolute_difference_in_changes_between_members_as_percent_of_their_mean_size": 19.3}}}, {"quantity": "the classical barrier to capturing a hole, in eV, where the level is in the gap and the curves give one under 2.5", "methods_and_checks": ["DFT, in supercells of 120 to 224 sites, with the screened hybrid HSE06, r²SCAN with 1/ε∞ of exact exchange (DD-r²SCAN), the middle-range hybrid HISS and plain r²SCAN. Each has its own band edges and its own curves, along the line between the two charges' minima. A small v is a vacancy. These missed their lab check: half of 16 in HSE06 were 0.12 to 2.3 eV where the measured activation energy is under 0.09, so a high one doesn't show that the real capture is slow."], "members": [{"member": "(+1/0)", "note": "Its own record has further notes. HSE06's and DD-r²SCAN's rest on an extended curve.", "HSE06": 0.02, "DD-r²SCAN": 0.01, "HISS": 0.0, "r²SCAN": 0.08}, {"member": "(0/-1)", "note": "Its own record has further notes. HSE06's, DD-r²SCAN's, HISS's and r²SCAN's rest on an extended curve.", "HSE06": 0.05, "r²SCAN": 0.03}, {"member": "(-2/-3)", "note": "-2 is never the stable charge. Its own record has further notes. HSE06's is 1.6 to 2.5, by where the extension begins. HISS's rests on an extended curve."}]}]}